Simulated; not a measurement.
{"formula": "Sc5Pd2Pt5", "space_group": "C2/m", "property": "Bader charges", "method": {"name": "r²SCAN, with Bader's analysis of the density", "program": "our DFT code", "known_error": "In our tests on over 100 crystals, our DFT code's and VASP's mean charges of an element differed by 0.01 e in the median, and by about 0.3 e at most, in perchlorates, where our DFT code's match a calculation with all the electrons."}, "notes": ["Sites are numbered by element in the order of the structure's list, and are given only where an element's atoms differ by 0.05 e or more.", "A Bader charge is not an oxidation state: in a salt it's usually smaller, and in an alloy it also counts how the atoms share the space.", "Our own script averages the atoms' charges, and gives any maximum of the density on a bond between two like atoms of a non-metal or metalloid to those atoms.", "Electrons between the atoms, as in an electride, count as an atom's unless the density has a maximum there.", "The values leave out spin–orbit coupling."], "values": {"mean_charges_e": {"Sc": 1.67, "Pd": -0.83, "Pt": -1.34}, "charges_of_unlike_sites_e": {"Sc1": 1.65, "Sc2": 1.65, "Sc3": 1.71, "Pt1": -0.71, "Pt2": -1.23, "Pt3": -1.77}, "mean_basin_volumes_Å3": {"Sc": 10.0, "Pd": 20.3, "Pt": 23.4}}, "structure": {"cell": {"a": 8.04, "b": 4.603, "c": 11.246, "beta": 87.91}, "sites": [["Sc", "2a", 0, 0, 0], ["Sc", "4i", 0.3433, 0, 0.8374], ["Sc", "4i", 0.3053, 0, 0.3639], ["Pd", "4i", -0.0193, 0, 0.2492], ["Pt", "2c", 0, 0, 0.5], ["Pt", "4i", 0.3695, 0, 0.6076], ["Pt", "4i", 0.3266, 0, 0.0951]], "relaxed_in": "r²SCAN", "starting_structure": "a calculated one from the Alexandria database"}, "ground_state": {"method": "r²SCAN", "program": "our DFT code", "energy_above_hull_meV_per_atom": 71, "magnetic_order": "none"}, "run_times": {"this_property": ["Our DFT code, r²SCAN single point with Bader charges (12 atoms, 484 k-points): 24 s on 16 vCPUs (AMD EPYC)."]}}